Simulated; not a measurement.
{"formula": "TiCu2Zn3", "space_group": "P4/mmm", "property": "relaxed structure and formation energy", "method": {"name": "r²SCAN", "program": "dft", "known_error": "On alloys and other crystals with few anions or none in our tests, it missed measured formation enthalpies by 0.05 eV per atom and volumes by 1.5% on average. Its competing phases and elements may have used any of our builds. Put on one zero, their energies agreed within 0.13 meV per atom in nine of ten, but about one magnetic run in fifty ended in another state."}, "notes": ["A learned potential took the relaxation's first steps, and DFT finished it. No distortion of lower symmetry was looked for, except any that an order of spins or orbitals brings, so the crystal may be unstable against one.", "The hull is built from a list of measured and predicted phases of these elements, in the same method. Most of those were relaxed by a learned potential and then loosely by DFT, which in a few left the potential's cell as it was.", "In our tests the cohesive energies of 22 transition metals missed by 0.4 eV per atom on average, and a compound carries its elements' errors in proportion.", "The states at the Fermi level are averaged over about 0.1 eV.", "A label such as Zn1 counts that element's sites, in the structure's order.", "The formation energy is relative to ω-Ti (lower in r²SCAN than its usual form), fcc Cu and hcp Zn.", "Our list of phases has no other structure of this formula, so none was compared.", "r²SCAN can give a metal moments that are too large, or that the real one lacks, and can choose the wrong order."], "caution": "Some of these results are doubtful; see the notes after them.", "structure": {"cell": {"a": 2.839, "c": 9.987}, "sites": [["Ti", "1a", 0, 0, 0], ["Cu", "2g", 0, 0, 0.3451], ["Zn", "1d", 0.5, 0.5, 0.5], ["Zn", "2h", 0.5, 0.5, 0.1913]], "relaxed_in": "r²SCAN", "before_relaxation": {"source": "a calculated one from the Alexandria database", "space_group": "P4/mmm", "cell": {"a": 2.924, "c": 9.777}, "sites": [["Ti", "1a", 0, 0, 0], ["Cu", "2g", 0, 0, 0.3448], ["Zn", "1d", 0.5, 0.5, 0.5], ["Zn", "2h", 0.5, 0.5, 0.1911]]}}, "values": {"formation_energy_eV_per_atom": -0.166, "energy_above_hull_meV_per_atom": 22, "cohesive_energy_eV_per_atom": 2.98, "band_gap_eV": 0.0, "states_at_fermi_level_per_eV_per_atom": 0.32, "unenhanced_sommerfeld_coefficient_mJ_per_K2_per_mol_of_atoms": 0.75, "density_g_per_cm3": 7.66, "volume_Å3_per_atom": 13.41, "magnetic_order": "antiferromagnetic", "kind_of_order_is_decided_in_this_method": false, "net_moment_μB_per_formula_unit": 0.0, "dimensions_of_bonding": 3, "is_polar": false, "nearest_neighbours_Å": {"Cu–Zn": 2.53, "Ti–Zn": 2.77}, "neighbours": {"Ti": "8 Zn at 2.77 Å and 4 Ti at 2.84 Å [cuboctahedron]", "Cu": "8 Zn at 2.53 Å and 4 Cu at 2.84 Å", "Zn1": "8 Cu at 2.53 Å and 4 Zn at 2.84 Å", "Zn2": "4 Cu at 2.53 Å, 4 Ti at 2.77 Å and 4 Zn at 2.84 Å"}, "shortest_distances_of_other_pairs_Å": {"Ti–Cu": 3.45}, "lowest_mixture_of_other_formulas": [{"formula": "TiZn2", "space_group": "P6_3/mmc", "share_of_atoms": 0.5, "formation_energy_eV_per_atom": -0.29, "structure_is_from": "the Materials Project"}, {"formula": "Cu3Zn", "space_group": "Pm-3m", "share_of_atoms": 0.386, "formation_energy_eV_per_atom": -0.076, "structure_is_by_analogy": true}, {"formula": "Cu5Zn8", "space_group": "I-43m", "share_of_atoms": 0.114, "formation_energy_eV_per_atom": -0.126, "structure_is_from": "the Materials Project"}], "energy_above_that_mixture_meV_per_atom": 22}, "notes_on_the_results": {"notes": ["The magnetic order is undecided, since the lowest states are too close to rank with confidence."]}, "run_times": {"relaxation_and_ground_state": ["The learned potential PET-MAD, first guess at the structure, which DFT may not use (6 atoms): 13 s on 4 vCPUs (AMD EPYC).", "r²SCAN single point, 10 runs: from 8 s (6 atoms, 588 k-points, light settings) to 37 s (12 atoms, 294 k-points, spin-polarised, light settings) on 4 vCPUs, summing to 3.2 min.", "r²SCAN single point, 8 runs (spin-polarised): from 10 s (12 atoms, 288 k-points, light settings) to 44 s (24 atoms, 288 k-points) on 16 vCPUs (AMD EPYC), summing to 3.0 min.", "r²SCAN relaxation, 3 runs (spin-polarised, 5 steps): from 12 s (6 atoms, 486 k-points) to 58 s (24 atoms, 288 k-points) on 16 vCPUs (AMD EPYC), summing to 1.9 min.", "r²SCAN single point with band energies (12 atoms, 576 k-points, bands at 155 k-points, spin-polarised): 25 s on 16 vCPUs (AMD EPYC).", "Together these used 1.7 vCPU-hours."]}}